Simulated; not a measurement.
{"material": "amorphous Si₇₁Sr₁₉La₁₀ oxide", "nominal_atomic_percent": {"La": 3.62, "O": 63.77, "Si": 25.72, "Sr": 6.88}, "how_its_cells_were_made": "The learned potential PET-MAD-S 1.6 cooled 6 melts of about 101 atoms (starting temperature 3900 to 4200 K) at 86 to 93 K/ps, with its pressure corrected to DFT's, to 45% of their starting temperature, and then to 300 K in a few ps. VASP, in r²SCAN+rVV10 without spin, then relaxed each glass's atoms and volume at 0 K. Springs kept the hot anions from pairing. So fast a quench leaves more disorder than a real glass has, and the composition may really crystallise or unmix.", "cells": 6, "density": {"method": "The volume that VASP's r²SCAN+rVV10 gave after the learned potential's quench.", "known_error": "It was 4% from the measured density (root mean square) in 45 oxide glasses and dense films.", "g_per_cm3": 3.28}, "thermal_conductivity": {"method": "Calculated by the harmonic theory of Allen and Feldman, in r²SCAN+rVV10 without spin, by our plane-wave PAW DFT code. That relaxed each cell's atoms again at its volume, to 0.003 eV/Å, and found its force constants by perturbation theory, at 500 eV and Γ. They were interpolated to 4×4×4 wavevectors, with the long-ranged forces of the Born charges. A mode's diffusivity sums its couplings to the others by the heat flux, and we gave that sum's delta function a Gaussian's standard deviation of 1.3 to 1.4 meV, which is four spacings of the lower half of the modes. The modes have Bose–Einstein statistics, and the structure is frozen at every temperature. Anharmonicity, the long free paths of sound waves, any electrons' heat and a film's interfaces are left out.", "known_error": "It usually reads low, and it failed its check on films. For about 55 bulk oxide glasses at room temperature, it gave a median 0.8 of the measured value, and 0.65 to 1.1 for eight in ten. About a quarter of those were measured as diffusivities, which we multiplied by our own heat capacities. For 19 oxide and nitride films the median was 0.8 too, but that range was 0.5 to 1.6, and it predicted the changes between one laboratory's films no better than assuming none. In–Zn and In–Ga–Zn oxides read 0.45 to 0.75, and no oxide of Hf or Zr could be checked. Other temperatures are nearly unchecked, and the cold values can be much lower still, as Si₃N₄'s was at 100 K.", "numerical_tests": "In tests on three to fourteen oxide cells each, other k-points, a higher cutoff or HSE06 moved the value at 300 K by under 2%. Twice the atoms moved Al₂O₃'s by 2%, and SiO₂'s by −1 ± 8%. VASP's force constants, with our own sum, agreed within 3% in two cells.", "at_300_k_w_per_m_k": 0.652, "its_standard_error_over_the_cells": 0.01, "by_cell_at_300_k_w_per_m_k": {"1": 0.64, "2": 0.655, "3": 0.716, "4": 0.665, "5": 0.61, "6": 0.63}, "thermal_diffusivity_at_300_k_mm2_per_s": 0.35, "by_temperature_w_per_m_k": {"100 K": 0.356, "150 K": 0.47, "200 K": 0.549, "250 K": 0.608, "300 K": 0.652, "400 K": 0.715, "500 K": 0.755, "600 K": 0.781}}, "minimum_thermal_conductivity": {"method": "Cahill and Pohl's formula, for comparison, with the speeds of sound from Voigt's averages of VASP's r²SCAN+rVV10 elastic constants. For those a learned potential proposed how the ions follow a strain.", "known_error": "For about 75 oxides and nitrides, the value at 300 K was a median 1.0 times the measured one, and 0.7 to 1.6 for eight in ten. Such cells' Young's moduli average about a fifth under the measured ones, so the speeds are probably a tenth low.", "longitudinal_and_transverse_speeds_km_per_s": [4.9, 2.76], "at_300_k_w_per_m_k": 0.88, "at_high_temperature_w_per_m_k": 0.98}, "thermodynamics": {"method": "Our harmonic sums over the same r²SCAN+rVV10 modes of our DFT code, at constant volume.", "known_error": "They weren't checked against measurements. They leave out anharmonicity, expansion, the glass transition and the configurational entropy.", "heat_capacity_j_per_g_k": {"100 K": 0.236, "150 K": 0.347, "200 K": 0.436, "250 K": 0.508, "300 K": 0.568, "400 K": 0.657, "500 K": 0.715, "600 K": 0.755}, "vibrational_entropy_at_300_k_j_per_k_and_mole_of_atoms": 17.2, "zero_point_energy_mev_per_atom": 91.3}, "vibrations": {"method": "Our sums over the same harmonic r²SCAN+rVV10 modes and Allen–Feldman diffusivities of our DFT code, with the cells pooled. A participation ratio is 1 where all atoms share a mode's energy equally.", "known_error": "They weren't checked against measurements. In four cells of various glasses, VASP's wavenumbers agreed within about 5 cm⁻¹ (root mean square). So small a cell describes the lowest band poorly, and overstates a localised mode's participation ratio.", "columns": ["per cent of the modes", "their mean diffusivity in mm²/s", "per cent of the conductivity at 300 K", "their mean participation ratio at Γ", "per cent of the infrared intensity at Γ, by the Born charges of every cell"], "by_wavenumber_per_cm": {"0 to 100": [9.1, 0.63, 25.1, 0.23, 0.7], "100 to 200": [15.6, 0.435, 28.6, 0.36, 3.7], "200 to 300": [12.4, 0.294, 14.3, 0.42, 3.3], "300 to 400": [12.1, 0.292, 12.4, 0.42, 5.0], "400 to 500": [11.9, 0.292, 10.5, 0.42, 10.8], "500 to 600": [5.7, 0.192, 2.9, 0.34, 3.3], "600 to 700": [4.7, 0.165, 1.6, 0.27, 3.2], "700 to 800": [5.7, 0.176, 1.7, 0.24, 6.5], "800 to 900": [3.3, 0.062, 0.3, 0.11, 6.8], "900 to 1000": [6.2, 0.126, 0.7, 0.13, 22.8], "1000 to 1100": [9.0, 0.213, 1.4, 0.22, 25.1], "1100 to 1200": [4.0, 0.233, 0.5, 0.12, 7.8], "1200 to 1300": [0.3, 0.131, 0.0, 0.03, 0.8]}}, "dielectric_response": {"method": "Perturbation theory in r²SCAN+rVV10 by our DFT code, on a shifted 2×2×2 mesh, with the ions' part from the harmonic modes at Γ. One soft mode can dominate that part in a cell, so these are medians over every cell.", "known_error": "These weren't themselves checked against measurements. In 356 oxide cells both constants were a median 2% above those of a method in VASP, whose static constant erred by about 25% against measured oxides. That one was 1.6 to 1.8 times too high for five of nine films with much La or Zr, and only 0.4 to 0.6 of the four highest measured constants, those of Nb₂O₅, SrTa₂O₆, LaLuO₃ and a bismuth borate.", "electronic_dielectric_constant": 2.57, "static_dielectric_constant": 7.8, "mean_born_charges_e": {"La": 3.82, "O": -1.76, "Si": 3.16, "Sr": 2.46}}, "run_times": ["r²SCAN+rVV10 relaxation, perturbation theory with a field and Allen–Feldman sums in our DFT code, 6 runs (97 to 102 atoms): 422 to 593 s each on 16 vCPUs (AMD EPYC)."]}